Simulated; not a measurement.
{"formula": "Ti2Fe2Co2InGa", "space_group": "P-4m2", "property": "altermagnetism and spin splitting", "method": {"name": "r²SCAN", "program": "The DFT code and BoltzTraP2 26.3.1", "known_error": "Its classing of a given order agreed with a second analysis for all 137 antiferromagnets in our tests, and r²SCAN overstated the largest splitting by 40% in the one metal that we set against photoemission (Yang et al., arXiv:2405.12575)."}, "notes": ["In the calculated order, spins are opposed in all of the Co–Fe pairs at 2.80 Å and in none at 3.02 Å. The real crystal's pattern can be another.", "The remaining notes are on the crystal's structure and ground state.", "r²SCAN puts the magnetic metals Cr, Fe and Co too low in energy beside many of their compounds, so one that has been made can seem unstable, most of all where that element is among its competing phases.", "r²SCAN can give a metal moments that are too large, or that the real one lacks, and can choose the wrong order."], "values": {"is_altermagnet": true, "largest_spin_moment_within_a_sphere_μB": 2.18, "wave_type": "d", "mean_splitting_in_the_top_1_eV_of_filled_states_eV": 0.066, "mean_splitting_in_the_bottom_1_eV_of_empty_states_eV": 0.05, "largest_splitting_in_those_filled_states_eV": 0.333, "largest_spin_polarisation_of_a_current_percent": 19, "is_clearly_below_other_sorts_of_order": false, "best_other_order_less_best_altermagnet_meV_per_magnetic_atom": 2.2}, "structure": {"cell": {"a": 4.274, "c": 5.884}, "sites": [["Ti", "1a", 0, 0, 0], ["Ti", "1c", 0.5, 0.5, 0.5], ["Fe", "2g", 0, 0.5, 0.2617], ["Co", "2g", 0, 0.5, 0.7367], ["In", "1b", 0.5, 0.5, 0], ["Ga", "1d", 0, 0, 0.5]], "relaxed_in": "r²SCAN", "starting_structure": "a calculated one from the Open Quantum Materials Database"}, "ground_state": {"method": "r²SCAN", "program": "dft", "energy_above_hull_meV_per_atom": 137, "magnetic_order": "antiferromagnetic"}, "notes_on_the_results": {"notes": ["It is an altermagnet, of d-wave type. No translation or inversion takes one spin's atoms to the other's, but a fourfold rotoinversion does. So the two spins' bands are split, with a sign that changes across two surfaces through Γ. Of the orders that were searched, the best that isn't an altermagnet lies within 4 meV per Fe or Co atom of it, which is too close to rank. An order that alternates from cell to cell is no altermagnet. For each of the 5 distinct ways to double the cell, the one that is most like this order was also run, with no atom moved from this order's own relaxed structure. The lowest of those, which alternates across the (111) planes, lies 56 meV per Fe or Co atom higher. The energy that is given for the best other order counts the lowest of the doubled cells too.", "The splittings leave out spin–orbit coupling, and are between each band and the same band of the other spin at its k-point. A mean splitting is over a mesh of 1,009 k-points that is skewed to keep off the planes where symmetry allows no splitting. The largest splitting found in the top 1 eV of the filled states is 0.33 eV, between −0.53 and −0.19 eV from the Fermi level, at a point near k = (0.5, 0.02, 0.29). Bands are paired in order of energy, which understates a splitting where they cross. By BoltzTraP2, at 300 K and with one relaxation time for both spins, a current is polarised by up to 19%, one way along [0 1 0] and the other way along [1 0 0]. Here k is in the reciprocal axes of the conventional cell."]}, "run_times": {"this_property": ["r²SCAN single point with band energies (8 atoms, 864 k-points, bands at 504 k-points, spin-polarised): 47 s on 16 vCPUs (AMD EPYC).", "BoltzTraP2, band interpolation and Boltzmann transport for one spin (8 atoms, 6 bands, 324 irreducible k-points): 4 s on 16 vCPUs (AMD EPYC).", "r²SCAN single point, 2 runs (spin-polarised): 63 s (8 atoms, 432 k-points) and 88 s (16 atoms, 216 k-points) on 4 vCPUs (Intel Xeon).", "r²SCAN single point, 4 runs (16 atoms, spin-polarised): from 30 s to 90 s (both of those: 216 k-points) on 16 vCPUs, summing to 3.8 min.", "Together these used 85 vCPU-minutes."]}}